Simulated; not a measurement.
{"series": "Loss of OH from Hf(OH)3Z as a radical, in the gas", "what_changes": "the ligand Z, which stays", "about": "These values are gathered from the members' own records, and the series may have further members that aren't given here. A pair of members is compared in the methods that have both. The methods disagree on it if two put it in opposite orders, each by more than any stated margin, and it's otherwise too close to tell if one is within that margin. Signs are counted likewise. A percentage is null where the mean size is within the margin. Agreement between methods doesn't show that they're right.", "quantities": [{"quantity": "the reaction's enthalpy at 298 K, in kJ/mol", "methods_and_checks": ["Single points, in Gaussian bases, on PBE0-D3(BJ) structures, with shared vibrational and spin–orbit terms. CCSD(T) is in a triple-zeta basis, with MP2's correction to quadruple zeta. A member may never have been made. The check that follows covers only the members that are marked as within it. On 30 measured transition metals' bond enthalpies (nearly all to F, Cl or methyl, and none of them to Zr or Hf), ωB97M-V is off by a mean of 18 kJ/mol (4.8%), and passes the marks that were set beforehand."], "members": [{"member": "HfCp(OH)3 (Z = Cp)", "ωB97M-V": 514.8, "PBE0-D3(BJ)": 497.6, "r²SCAN-D4": 502.9, "ωB97M(2)": 514.8, "CCSD(T)": 517.6}, {"member": "Hf(MeCp)(OH)3 (Z = MeCp, methylcyclopentadienyl)", "ωB97M-V": 517.8, "PBE0-D3(BJ)": 499.2, "r²SCAN-D4": 504.5, "ωB97M(2)": 518.0, "CCSD(T)": 520.1}, {"member": "HfF(OH)3 (Z = F)", "ωB97M-V": 544.7, "PBE0-D3(BJ)": 527.3, "r²SCAN-D4": 530.9, "ωB97M(2)": 542.7, "CCSD(T)": 549.3}, {"member": "HfCl(OH)3 (Z = Cl)", "ωB97M-V": 544.6, "PBE0-D3(BJ)": 528.5, "r²SCAN-D4": 532.2, "ωB97M(2)": 543.5, "CCSD(T)": 549.3}, {"member": "Hf(NMe2)(OH)3 (Z = NMe2, dimethylamido)", "ωB97M-V": 539.3, "PBE0-D3(BJ)": 519.8, "r²SCAN-D4": 521.4, "ωB97M(2)": 536.4, "CCSD(T)": 541.3}, {"member": "Hf(OH)4 (Z = OH, hydroxo)", "ωB97M-V": 539.6, "PBE0-D3(BJ)": 521.2, "r²SCAN-D4": 524.1, "ωB97M(2)": 537.1, "CCSD(T)": 543.1}], "agreement": {"margin": 4.0, "all methods": {"on_each_member's_sign": {"agree": 6, "disagree": 0}, "on_each_pair's_order": {"agree": 12, "disagree": 0, "too_close_to_tell": 3}}, "PBE0-D3(BJ) against ωB97M-V": {"on_each_member's_sign": {"agree": 6, "disagree": 0}, "on_each_pair's_order": {"agree": 12, "disagree": 0, "too_close_to_tell": 3}, "mean_difference": -17.9, "mean_absolute_difference_as_percent_of_the_mean_size": 3.3, "mean_absolute_difference_in_changes_between_members_as_percent_of_their_mean_size": 9.6}, "r²SCAN-D4 against ωB97M-V": {"on_each_member's_sign": {"agree": 6, "disagree": 0}, "on_each_pair's_order": {"agree": 12, "disagree": 0, "too_close_to_tell": 3}, "mean_difference": -14.1, "mean_absolute_difference_as_percent_of_the_mean_size": 2.6, "mean_absolute_difference_in_changes_between_members_as_percent_of_their_mean_size": 17.3}, "ωB97M(2) against ωB97M-V": {"on_each_member's_sign": {"agree": 6, "disagree": 0}, "on_each_pair's_order": {"agree": 12, "disagree": 0, "too_close_to_tell": 3}, "mean_difference": -1.38, "mean_absolute_difference_as_percent_of_the_mean_size": 0.3, "mean_absolute_difference_in_changes_between_members_as_percent_of_their_mean_size": 10.4}, "CCSD(T) against ωB97M-V": {"on_each_member's_sign": {"agree": 6, "disagree": 0}, "on_each_pair's_order": {"agree": 12, "disagree": 0, "too_close_to_tell": 3}, "mean_difference": 3.32, "mean_absolute_difference_as_percent_of_the_mean_size": 0.6, "mean_absolute_difference_in_changes_between_members_as_percent_of_their_mean_size": 9.2}}}, {"quantity": "the length of the bond that breaks, in Å", "methods_and_checks": ["Relaxed in PBE0-D3(BJ), in the DFT code. On 33 measured gas-phase bond lengths, PBE0-D3(BJ) is off by a mean of 0.009 Å (0.5%), and passes the marks that were set beforehand."], "members": [{"member": "HfCp(OH)3 (Z = Cp)", "PBE0-D3(BJ)": 1.937}, {"member": "Hf(MeCp)(OH)3 (Z = MeCp, methylcyclopentadienyl)", "PBE0-D3(BJ)": 1.963}, {"member": "HfF(OH)3 (Z = F)", "PBE0-D3(BJ)": 1.916}, {"member": "HfCl(OH)3 (Z = Cl)", "PBE0-D3(BJ)": 1.908}, {"member": "Hf(NMe2)(OH)3 (Z = NMe2, dimethylamido)", "PBE0-D3(BJ)": 1.938}, {"member": "Hf(OH)4 (Z = OH, hydroxo)", "PBE0-D3(BJ)": 1.926}]}]}